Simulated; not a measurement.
{"formula": "Cs2LiRuCl6", "space_group": "P-3m1", "property": "relaxed structure and formation energy", "method": {"name": "r²SCAN+rVV10", "program": "dft"}, "notes": ["A learned potential took the relaxation's first steps, and DFT finished it. No distortion of lower symmetry was looked for, except any that an order of spins or orbitals brings, so the crystal may be unstable against one.", "The hull is built from a list of measured and predicted phases of these elements, in the same method. Most of those were relaxed by a learned potential and then loosely by DFT, which in a few left the potential's cell as it was.", "In our tests the cohesive energies of 22 transition metals missed by 0.4 eV per atom on average, and a compound carries its elements' errors in proportion.", "The formation energy is relative to bcc Cs, bcc Li, hcp Ru and Cl₂ molecules.", "Our list of phases has no other structure of this formula, so none was compared.", "Its gap is called direct or indirect in the zone of the magnetic cell, which is twice as large as the crystal's primitive cell and folds its bands.", "Without a U, the gap in r²SCAN+rVV10 of a compound with moments on an open d shell can be several times too narrow.", "The calculation leaves out spin–orbit coupling, which is strong on Ru, and can change or remove the moments, and with them the order and any gap.", "r²SCAN+rVV10 can choose the wrong magnetic order, or give one to a crystal that really has none."], "caution": "Some of these results are doubtful; see the notes after them.", "values": {"formation_energy_eV_per_atom": -1.776, "energy_above_hull_meV_per_atom": 0, "cohesive_energy_eV_per_atom": 3.55, "band_gap_eV": 0.61, "gap_is_direct": true, "least_direct_gap_eV": 0.61, "density_g_per_cm3": 3.73, "volume_Å3_per_atom": 26.11, "magnetic_order": "antiferromagnetic", "kind_of_order_is_decided_in_this_method": false, "net_moment_μB_per_formula_unit": 0.0, "dimensions_of_bonding": 3, "is_polar": false, "nearest_neighbours_Å": {"Ru–Cl": 2.38, "Li–Cl": 2.51, "Cs–Cl": 3.56}, "neighbours": {"Cs": "12 Cl (6 at 3.56, 3 at 3.62 and 3 at 3.75 Å) [CsCl₁₂ anticuboctahedron]", "Li": "6 Cl at 2.51 Å [LiCl₆ octahedron, angles 84 to 96°]", "Ru": "6 Cl at 2.38 Å [RuCl₆ octahedron]", "Cl": "1 Ru at 2.38 Å, 1 Li at 2.51 Å and 4 Cs (2 at 3.56, 1 at 3.62 and 1 at 3.75 Å)"}, "shortest_distances_of_other_pairs_Å": {"Li–Ru": 2.98}, "lowest_mixture_of_other_formulas": [{"formula": "Cs3Ru2Cl9", "space_group": "P6_3/mmc", "share_of_atoms": 0.7, "formation_energy_eV_per_atom": -1.57, "structure_is_from": "the Materials Project"}, {"formula": "Cs3Li2Cl5", "space_group": "Imm2", "share_of_atoms": 0.167, "formation_energy_eV_per_atom": -2.257, "structure_is_from": "the Materials Project"}, {"formula": "LiCl", "space_group": "Fm-3m", "share_of_atoms": 0.133, "formation_energy_eV_per_atom": -2.126, "structure_is_from": "the Materials Project"}], "energy_above_that_mixture_meV_per_atom": -18}, "structure": {"cell": {"a": 7.113, "c": 5.96}, "sites": [["Cs", "2d", "1/3", "2/3", 0.246], ["Li", "1a", 0, 0, 0], ["Ru", "1b", 0, 0, 0.5], ["Cl", "6i", 0.1571, 0.8429, 0.7325]], "relaxed_in": "r²SCAN+rVV10", "before_relaxation": {"source": "a calculated one, made by putting other elements into a structure from the Materials Project or the Crystallography Open Database and relaxing it with the learned potential PET-OMat", "space_group": "P-3m1", "cell": {"a": 7.368, "c": 6.118}, "sites": [["Cs", "2d", "1/3", "2/3", 0.2613], ["Li", "1a", 0, 0, 0], ["Ru", "1b", 0, 0, 0.5], ["Cl", "6i", 0.1514, 0.8486, 0.7294]]}}, "notes_on_the_results": {"notes": ["Through its 6 Cl, Li shares faces with 2 Ru. Through its 6 Cl, Ru shares faces with 2 Li. That count leaves out Cs.", "The magnetic order is undecided, since the lowest states are too close to rank with confidence.", "In its magnetic order, a distortion strains the crystal by up to 0.3% and shifts atoms by up to 0.02 Å, which is averaged out in the structure that is given."], "on_the_method": {"known_error": "On compounds with a large volume per atom in our tests, it missed measured formation enthalpies by 0.06 eV per atom and volumes by 1.7% on average. Its competing phases and elements may have used any of our builds. Put on one zero, their energies agreed within 0.13 meV per atom in nine of ten, but about one magnetic run in fifty ended in another state."}}, "run_times": {"relaxation_and_ground_state": ["The learned potential PET-MAD, first guess at the structure, which DFT may not use (10 atoms): 11 s on 4 vCPUs (Intel Xeon).", "r²SCAN+rVV10 single point, 4 runs (10 atoms, spin-polarised): from 27 s (80 k-points, light settings) to 47 s (48 k-points) on 4 vCPUs (Intel Xeon), summing to 2.6 min.", "r²SCAN+rVV10 single point, 2 runs (spin-polarised): 11 s (20 atoms, 75 k-points, light settings) and 39 s (10 atoms, 432 k-points) on 16 vCPUs (Intel Xeon).", "r²SCAN+rVV10 relaxation (10 atoms, 189 k-points, spin-polarised, 5 steps): 84 s on 16 vCPUs (Intel Xeon).", "r²SCAN+rVV10 single point (10 atoms, 150 k-points, light settings): 12 s on 4 vCPUs (Intel Xeon).", "r²SCAN+rVV10 single point, 8 runs (spin-polarised): from 11 s (10 atoms, 80 k-points, light settings) to 49 s (20 atoms, 96 k-points) on 16 vCPUs (Intel Xeon), summing to 2.9 min.", "r²SCAN+rVV10 relaxation, 2 runs (spin-polarised): 20 s (10 atoms, 90 k-points, 6 steps) and 29 s (20 atoms, 45 k-points, 4 steps) on 16 vCPUs (Intel Xeon).", "r²SCAN+rVV10 single point with band energies, 2 runs (20 atoms, 96 k-points, spin-polarised): 40 s (bands at 12 k-points) and 69 s (bands at 78 k-points) on 16 vCPUs (Intel Xeon).", "Together these used 2.3 vCPU-hours."]}}